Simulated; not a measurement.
{"material": "amorphous SiO₂/largely crystalline HfO₂ with an oxide layer of 75% Sr and 25% Ge", "family": "dipole layers between amorphous silica and largely crystalline hafnia", "design": {"dopant": "Ge", "codopant": "Sr", "share": 75}, "added_cations_1e14_per_cm2": {"Ge": 1.81, "Sr": 5.44}, "method": "Learned potentials made this structure. NEP89 quenched the two films, and PET-MAD relaxed them, and then, with every mass set to 25 u, melted the middle of the stack at 5000 K, held it at 3200 K for 4.5 ps, cooled it to 1400 K in 9 ps and then to 100 K, and relaxed it. r²SCAN at 500 eV (PAW, Γ point, dipole correction) then relaxed it for up to 12 steps, towards 0.12 eV/Å. Atoms tagged 0 stayed where the potentials put them, and those tagged 2 moved as one body. The undoped stacks' and crystalline oxides' values were calculated beforehand in the DFT code, with the same PAW files. A threshold shift is the vacuum step of a blank, which is the same stack with a layer of HfO₂, less this stack's.", "check_against_measurements": "This method missed its check: for six elements, differences between mean shifts were 0.32 V off, where 0.25 was allowed and predicting no change gives 0.44. That supports a large change's direction, and not its size. The other quantities are unchecked. No measured shift was compared for Ge. Measured with Sr alone, in other stacks: the most negative of five caps of unknown dose (Kirsch et al., Applied Physics Letters, 2008), whose shifts were 0.25 to 0.6 V in size (Sivasubramani et al., VLSI Symposium 2007).", "limits": "There is no silicon channel, gate metal or fixed charge, and the layer was put at the interface by hand. The potentials have no explicit long-range electrostatics. PET-MAD's energies favour large dipoles more than r²SCAN's do, so it probably exaggerates differences between layers. The slab's free faces can set its gap. The melt's height is fixed by an assumed volume for each oxide, which the added thickness mostly repeats.", "note": "This is one small glass. Its step scatters from glass to glass by 0.6 to 1.2 V, depending on the layer, so only the mean of many is a prediction. A state's shares are as the DFT code divides it among the atoms, and another division would give other shares.", "zero_of_the_shifts": "The blank only adds HfO₂ to HfO₂, which should shift nothing, yet its vacuum step lies 0.26 ± 0.05 V from that of the stack with no layer, for an unknown cause. So the zero of these shifts is unsure by about that much, and those from the blank were mostly more negative than the measured ones.", "threshold_shift_of_all_cells_V": {"mean": -0.923, "standard_error": 0.083, "cells": 128, "mean_from_the_stack_with_no_layer": -0.659}, "r2SCAN": {"vacuum_step_hafnia_less_silica_eV": -0.298, "slab_gap_eV": 3.264, "highest_filled_state_shares": {"O": 0.95, "Si": 0.0, "Hf": 0.05, "Sr": 0.0, "Ge": 0.0}, "lowest_empty_state_shares": {"O": 0.58, "Si": 0.03, "Hf": 0.04, "Sr": 0.05, "Ge": 0.3}, "threshold_shift_V": -0.709, "largest_force_left_eV_per_angstrom": 1.347, "dopants": {"Ge": {"effective_coordination_number": 3.88, "oxygen_bond_angstrom": 1.75, "share_of_its_oxygens_on_Si": 0.14, "share_of_its_oxygens_on_Hf": 0.71}, "Sr": {"effective_coordination_number": 5.56, "oxygen_bond_angstrom": 2.53, "share_of_its_oxygens_on_Si": 0.43, "share_of_its_oxygens_on_Hf": 0.7}}, "Si_O_Si_bridges": 44, "oxygens_on_one_Si": 9, "O_O_bonds": 0}, "structure_from_the_learned_potentials": {"cell_angstrom": [10.5, 10.5, 29.0], "elements": "O Si O Si O O O O O O Si O Si O O O O Si O Si O O O Si O O Si O O O O Si Si Si O O Si O Si O O O O O O O Si Si Si O Si O Si Si O Si O O O O Si O Si Si O O O O O O Si O O Hf O O Hf Hf Hf Hf O Hf O O Hf O Hf Hf Hf Hf O Hf O O O Hf O O Hf Hf O O O O O O O O O O O Hf Hf O O O O O Hf O Hf Hf O Hf Hf O O O Hf O O O O O O O Hf O O O O O O O Sr O Sr O O Sr Sr Sr O Ge O O O O Ge Sr O O", "tags": "011100111010010010100100011001100000111000110001110100000111101111111011211212222112122221111221122112222122121211212221211211122221121111121211111111111111111111", "positions_angstrom": [[3.092, 1.121, 7.614], [8.887, 9.599, 10.076], [6.531, 4.638, 11.968], [3.819, 6.696, 11.274], [2.183, 6.984, 5.822], [3.866, 6.94, 7.863], [1.585, 1.98, 9.895], [9.826, 8.646, 9.14], [2.123, 0.257, 11.879], [9.058, 6.115, 8.532], [3.026, 9.852, 10.701], [5.565, 9.463, 7.455], [1.804, 0.98, 8.579], [0.251, 6.81, 10.688], [3.583, 2.873, 5.799], [0.832, 9.074, 6.461], [9.074, 0.677, 9.726], [8.568, 6.41, 7.021], [8.966, 9.157, 11.599], [7.041, 9.083, 8.017], [3.903, 4.361, 8.096], [0.722, 4.75, 12.327], [1.005, 6.893, 8.134], [4.42, 4.039, 6.582], [9.868, 6.897, 6.132], [6.167, 9.671, 11.927], [5.824, 0.572, 11.221], [9.535, 0.22, 5.453], [8.294, 2.97, 8.082], [0.1, 1.86, 12.236], [3.236, 8.302, 11.043], [8.001, 0.454, 5.985], [0.483, 0.132, 6.187], [3.167, 1.306, 6.008], [6.786, 10.088, 5.248], [8.024, 4.979, 6.398], [2.199, 4.421, 12.832], [8.691, 3.579, 13.098], [7.969, 4.077, 11.718], [7.524, 7.674, 7.263], [7.779, 2.079, 5.807], [0.487, 0.898, 7.634], [7.351, 9.034, 9.588], [8.854, 5.358, 11.226], [7.997, 10.326, 7.515], [5.934, 3.531, 6.789], [3.774, 6.914, 6.218], [8.04, 1.939, 9.459], [1.55, 1.802, 11.526], [2.797, 5.91, 10.095], [7.532, 3.424, 6.731], [3.308, 5.494, 12.413], [3.947, 5.738, 8.97], [5.308, 9.598, 5.858], [4.627, 8.132, 5.507], [0.841, 7.464, 6.61], [4.285, 0.281, 5.441], [6.592, 1.252, 9.898], [4.312, 0.348, 10.63], [8.485, 1.008, 13.612], [9.59, 2.249, 13.455], [4.343, 5.45, 5.754], [10.286, 7.076, 9.172], [6.858, 1.325, 13.918], [8.336, 2.962, 10.643], [6.736, 2.59, 14.906], [2.498, 2.903, 12.295], [5.074, 6.265, 10.08], [10.161, 2.604, 14.886], [1.712, 0.873, 5.376], [10.203, 5.925, 11.918], [2.126, 10.061, 9.368], [3.798, 3.074, 21.746], [10.148, 7.749, 17.01], [5.21, 9.01, 18.431], [8.998, 8.32, 23.7], [1.202, 10.305, 19.397], [10.295, 3.069, 23.328], [2.384, 8.322, 22.228], [5.047, 3.07, 23.33], [6.518, 10.07, 21.938], [6.228, 3.033, 17.032], [7.37, 7.852, 13.59], [9.047, 6.569, 21.743], [5.899, 9.94, 16.761], [8.998, 1.322, 23.7], [10.295, 6.569, 23.328], [10.296, 10.069, 23.329], [7.632, 1.32, 22.225], [9.273, 8.536, 13.551], [2.365, 8.812, 20.089], [3.766, 2.948, 19.614], [2.355, 3.072, 18.184], [9.047, 10.068, 21.743], [3.749, 8.322, 23.704], [9.101, 6.324, 19.579], [9.389, 8.918, 15.526], [3.748, 4.826, 23.704], [2.382, 4.823, 22.229], [4.039, 10.098, 19.598], [6.232, 4.803, 16.144], [0.939, 4.82, 23.751], [3.748, 1.323, 23.703], [8.998, 4.821, 23.701], [1.27, 6.572, 21.94], [1.372, 0.402, 14.954], [9.048, 3.07, 21.742], [6.192, 8.319, 23.748], [2.711, 4.752, 20.126], [6.52, 3.069, 21.94], [8.606, 6.636, 17.58], [5.046, 10.069, 23.33], [1.503, 4.898, 18.571], [5.452, 8.26, 15.74], [6.191, 1.319, 23.751], [8.127, 8.22, 20.0], [1.269, 3.07, 21.941], [1.27, 10.072, 21.94], [7.633, 4.82, 22.225], [0.766, 8.805, 13.167], [2.382, 1.321, 22.229], [8.495, 10.139, 19.406], [4.934, 1.304, 19.569], [7.632, 8.32, 22.225], [5.54, 8.712, 13.718], [0.446, 6.77, 18.721], [6.382, 10.461, 14.664], [3.798, 10.071, 21.745], [5.046, 6.569, 23.329], [6.518, 6.569, 21.938], [3.798, 6.573, 21.744], [10.259, 4.411, 19.457], [0.524, 4.608, 16.671], [0.94, 8.32, 23.752], [10.044, 1.169, 19.234], [2.411, 1.246, 20.198], [8.852, 2.962, 19.57], [5.14, 3.866, 18.47], [5.117, 1.295, 16.733], [0.94, 1.319, 23.752], [10.193, 9.372, 18.265], [6.191, 4.819, 23.75], [7.67, 1.333, 20.127], [2.591, 10.442, 18.042], [5.31, 4.857, 13.896], [4.935, 7.16, 12.495], [8.82, 4.589, 15.623], [2.384, 4.46, 14.49], [3.642, 9.527, 13.821], [9.651, 0.73, 16.309], [7.028, 7.128, 11.222], [2.765, 1.74, 16.283], [7.827, 4.794, 20.033], [1.742, 5.524, 15.813], [8.136, 2.945, 17.646], [7.66, 10.29, 17.602], [9.745, 6.62, 13.278], [2.934, 5.712, 17.08], [1.962, 9.85, 13.747], [5.23, 6.436, 17.689], [6.053, 1.625, 12.502], [0.94, 7.047, 15.602]]}, "structure_after_r2SCAN": {"cell_angstrom": [10.5, 10.5, 29.0], "elements": "O Si O Si O O O O O O Si O Si O O O O Si O Si O O O Si O O Si O O O O Si Si Si O O Si O Si O O O O O O O Si Si Si O Si O Si Si O Si O O O O Si O Si Si O O O O O O Si O O Hf O O Hf Hf Hf Hf O Hf O O Hf O Hf Hf Hf Hf O Hf O O O Hf O O Hf Hf O O O O O O O O O O O Hf Hf O O O O O Hf O Hf Hf O Hf Hf O O O Hf O O O O O O O Hf O O O O O O O Sr O Sr O O Sr Sr Sr O Ge O O O O Ge Sr O O", "tags": "011100111010010010100100011001100000111000110001110100000111101111111011211212222112122221111221122112222122121211212221211211122221121111121211111111111111111111", "positions_angstrom": [[3.092, 1.121, 7.614], [8.919, 9.604, 10.045], [6.591, 4.625, 11.904], [3.847, 6.706, 11.216], [2.183, 6.984, 5.822], [3.866, 6.94, 7.863], [1.62, 1.993, 9.884], [9.837, 8.654, 9.092], [2.168, 0.222, 11.8], [9.058, 6.115, 8.532], [3.004, 9.846, 10.67], [5.565, 9.463, 7.455], [1.804, 0.98, 8.579], [0.23, 6.86, 10.689], [3.583, 2.873, 5.799], [0.832, 9.074, 6.461], [9.102, 0.676, 9.694], [8.568, 6.41, 7.021], [9.011, 9.174, 11.566], [7.041, 9.083, 8.017], [3.903, 4.361, 8.096], [0.846, 4.702, 12.111], [1.005, 6.893, 8.134], [4.42, 4.039, 6.582], [9.868, 6.897, 6.132], [6.179, 9.639, 11.826], [5.828, 0.53, 11.092], [9.535, 0.22, 5.453], [8.294, 2.97, 8.082], [0.154, 1.869, 12.192], [3.262, 8.291, 11.003], [8.001, 0.454, 5.985], [0.483, 0.132, 6.187], [3.167, 1.306, 6.008], [6.786, 10.088, 5.248], [8.024, 4.979, 6.398], [2.288, 4.403, 12.722], [8.786, 3.616, 13.08], [8.025, 4.048, 11.691], [7.524, 7.674, 7.263], [7.779, 2.079, 5.807], [0.487, 0.898, 7.634], [7.38, 9.032, 9.575], [8.917, 5.298, 11.143], [7.997, 10.326, 7.515], [5.934, 3.531, 6.789], [3.774, 6.914, 6.218], [8.054, 1.92, 9.429], [1.626, 1.729, 11.52], [2.784, 5.943, 10.06], [7.532, 3.424, 6.731], [3.44, 5.42, 12.294], [3.947, 5.738, 8.97], [5.308, 9.598, 5.858], [4.627, 8.132, 5.507], [0.841, 7.464, 6.61], [4.285, 0.281, 5.441], [6.606, 1.213, 9.778], [4.334, 0.291, 10.503], [8.529, 1.101, 13.624], [9.687, 2.284, 13.42], [4.343, 5.45, 5.754], [10.287, 7.088, 9.162], [6.866, 1.351, 13.776], [8.336, 2.89, 10.658], [6.605, 2.639, 14.703], [2.565, 2.836, 12.347], [5.092, 6.234, 10.039], [10.35, 2.607, 14.832], [1.712, 0.873, 5.376], [10.257, 5.85, 11.852], [2.109, 10.035, 9.316], [3.811, 3.041, 21.45], [10.328, 7.618, 16.789], [5.281, 9.001, 18.256], [9.012, 8.287, 23.405], [1.231, 10.249, 19.09], [10.309, 3.036, 23.033], [2.397, 8.289, 21.932], [5.061, 3.037, 23.034], [6.532, 10.037, 21.642], [6.21, 3.018, 16.82], [7.408, 7.711, 13.444], [9.061, 6.536, 21.447], [5.907, 9.927, 16.582], [9.012, 1.289, 23.404], [10.308, 6.536, 23.032], [10.31, 10.036, 23.034], [7.646, 1.287, 21.929], [9.321, 8.381, 13.418], [2.4, 8.78, 19.802], [3.72, 2.906, 19.306], [2.365, 3.154, 17.758], [9.061, 10.035, 21.447], [3.763, 8.29, 23.408], [9.149, 6.305, 19.323], [9.482, 8.754, 15.352], [3.762, 4.793, 23.409], [2.396, 4.79, 21.933], [4.057, 10.09, 19.337], [6.363, 4.838, 16.045], [0.953, 4.787, 23.455], [3.762, 1.29, 23.407], [9.012, 4.788, 23.405], [1.284, 6.539, 21.644], [1.303, 0.085, 15.035], [9.062, 3.037, 21.446], [6.205, 8.286, 23.453], [2.663, 4.716, 19.829], [6.534, 3.036, 21.644], [8.676, 6.667, 17.377], [5.06, 10.036, 23.034], [1.591, 4.968, 18.235], [5.598, 8.19, 15.606], [6.204, 1.286, 23.455], [8.106, 8.167, 19.736], [1.283, 3.037, 21.645], [1.283, 10.039, 21.645], [7.647, 4.787, 21.929], [0.839, 8.58, 13.083], [2.396, 1.288, 21.933], [8.536, 10.076, 19.153], [4.922, 1.314, 19.326], [7.646, 8.287, 21.93], [5.621, 8.686, 13.6], [0.508, 6.792, 18.619], [6.418, 10.466, 14.507], [3.811, 10.038, 21.449], [5.06, 6.536, 23.033], [6.532, 6.536, 21.642], [3.812, 6.54, 21.449], [10.284, 4.341, 18.863], [0.545, 5.592, 16.253], [0.954, 8.287, 23.457], [10.07, 1.119, 18.902], [2.384, 1.255, 19.884], [8.907, 2.902, 19.274], [5.136, 3.866, 18.264], [5.097, 1.275, 16.528], [0.954, 1.286, 23.457], [10.216, 9.266, 18.031], [6.204, 4.786, 23.455], [7.71, 1.285, 19.835], [2.643, 10.412, 17.766], [5.44, 5.014, 13.834], [4.975, 7.149, 12.413], [8.869, 4.616, 15.558], [2.402, 4.647, 14.385], [3.652, 9.311, 13.925], [9.651, 0.625, 16.122], [7.066, 7.056, 11.087], [2.75, 1.661, 15.908], [7.903, 4.751, 19.754], [2.053, 6.004, 15.512], [8.111, 2.863, 17.392], [7.678, 10.256, 17.367], [9.825, 6.439, 13.283], [3.111, 5.805, 16.864], [1.95, 9.179, 14.213], [5.455, 6.443, 17.633], [6.104, 1.595, 12.342], [1.7, 7.731, 15.392]]}, "run_times": ["melt and quench of 2 cells with the learned potential PET-MAD, 64 runs (162 atoms): 2,434 to 6,188 s each on 4 vCPUs (AMD EPYC, Intel Xeon).", "r²SCAN relaxation, 128 runs (162 atoms): 106 to 1,242 s each on 16 vCPUs (AMD EPYC, Intel Xeon).", "HSE06 single point, 4 runs (162 atoms): 413 to 866 s each on 16 vCPUs (AMD EPYC, Intel Xeon)."]}